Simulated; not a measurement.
{"formula": "Cs3RuF6", "space_group": "C2/m", "property": "orbital make-up of the electronic states", "method": {"name": "r²SCAN, with Löwdin's projections of the states", "program": "our DFT code", "known_error": "In our tests on 61 crystals, our DFT code and VASP agreed within 0.05 eV on a centre and 1 point on a share nine times in ten, but another choice of orbitals often changes a share by 10 to 60% of itself, and typically moves a centre by 0.1 eV, or by 0.3 for an early metal's d and 0.7 for a metal's p."}, "notes": ["Our DFT code projects the states on free atoms' orbitals, made orthogonal by Löwdin's method, and our own script averages over energy, so counts and shares are approximate.", "A shell's centre is the mean energy of the middle 80% of its filled states, over all its element's atoms, and its marks are the means around their 10% and 90% points. Its count includes its share of the bonds, so a formally empty shell has one too.", "What a shell has below the lowest energy that is counted, as in the 2s bands of N, O and F, is left out, so its count can be short.", "Energies are from the valence-band top, and states are counted down to −12 eV, or −17 for Cs 5p. A shell may have gaps between its marks, so its centre is a mean and needn't be a level. Weight in a distant band can pull a mark far out, and the centre too.", "The shares of the highest filled and the lowest empty state are means over any states that are degenerate with them. Those within 0.3 eV can differ, since a flatter band nearby can outweigh that state.", "The rest of the states lies in shells that aren't named, such as most elements' outer s, or in no orbital, as between the atoms. Most metals' empty p shells aren't projected on, so their neighbours' counts and shares take in part of that weight.", "The empty d shell of Cs isn't projected on, so the other atoms' shares take in part of that weight.", "These states are calculated without spin–orbit coupling, which would split Cs 5p.", "The remaining notes are on the crystal's structure and ground state.", "r²SCAN can choose the wrong magnetic order, or give one to a crystal that really has none."], "caution": "The crystal's structure or ground state is in some doubt; see the notes after the results.", "values": {"filled_shells": {"Cs 5p": {"electrons_per_atom": 5.9, "centre_eV": -8.74, "lower_mark_eV": -9.2, "upper_mark_eV": -7.4}, "Ru 4d": {"electrons_per_atom": 6.0, "centre_eV": -2.33, "lower_mark_eV": -6.5, "upper_mark_eV": 0.0}, "F 2p": {"electrons_per_atom": 5.7, "centre_eV": -5.12, "lower_mark_eV": -6.7, "upper_mark_eV": -4.2}}, "shares_within_0.3_eV_of_the_valence_band_top_percent": {"Ru 4d": 80, "F 2p": 18, "the rest": 2}, "shares_within_0.3_eV_of_the_conduction_band_bottom_percent": {"Ru 4d": 84, "F 2p": 14, "the rest": 2}, "shares_of_the_highest_filled_state_percent": {"Ru 4d": 80, "F 2p": 19, "the rest": 1}, "shares_of_the_lowest_empty_state_percent": {"Ru 4d": 83, "F 2p": 14, "the rest": 2}, "other_spins_edge_below_the_valence_band_top_eV": 0.43, "other_spins_edge_above_the_conduction_band_bottom_eV": 1.53, "top_and_bottom_have_opposite_spins": false}, "structure": {"cell": {"a": 11.371, "b": 6.531, "c": 6.947, "beta": 123.33}, "sites": [["Cs", "2a", 0, 0, 0], ["Cs", "4i", 0.2379, 0, 0.7309], ["Ru", "2d", 0, 0.5, 0.5], ["F", "4i", 0.3, 0, 0.2295], ["F", "8j", 0.0447, 0.2825, 0.3441]], "relaxed_in": "r²SCAN", "starting_structure": "a calculated one from the Alexandria database"}, "ground_state": {"method": "r²SCAN", "program": "our DFT code", "energy_above_hull_meV_per_atom": 13, "magnetic_order": "ferromagnetic", "kind_of_order_is_decided_in_this_method": false}, "notes_on_the_results": {"notes": ["The highest energy at which Cs 5p holds most of the states is −8.29 eV, and the next band begins 1.40 eV above that.", "The remaining notes are on the crystal's structure and ground state.", "Learned potentials relaxed some other structures of this formula and put them higher, and DFT didn't calculate them, so one may still be lower.", "The magnetic order is undecided, since the lowest states are too close to rank with confidence.", "Without a U, the gap in r²SCAN of a compound with moments on an open d shell can be several times too narrow.", "The ground state leaves out spin–orbit coupling, which is strong on Ru, and can change or remove the moments, and with them the order and any gap."]}, "run_times": {"this_property": ["Our DFT code, r²SCAN single point with density of states (10 atoms, 6×6×6 k-mesh, 11×11×11 k-mesh for the density of states, spin-polarised): 81 s on 16 vCPUs (Intel Xeon)."]}}